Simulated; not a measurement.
{"formula": "Ba4ZrV3O12", "space_group": "C2", "property": "band gap", "method": {"name": "HSE06, without phonons or spin–orbit coupling", "program": "dft", "known_error": "In our tests on seven magnetic oxides of Ti or V, HSE06's gap was 0.9 to 2.2 eV wider than the measured one."}, "notes": ["Whether the gap is direct is judged in the zone of the magnetic cell, which is twice as large as the crystal's primitive cell and folds its bands.", "HSE06 can hold up moments and open a false gap in a compound that is really a metal, as many with one d electron or a mixed valence are.", "The remaining notes are on the crystal's structure and ground state.", "r²SCAN+U can choose the wrong magnetic order, or give one to a crystal that really has none.", "A U can give moments to a compound with one d electron that really has none, as it does the metal SrVO₃, and VO₂, whose ions really pair.", "With a U, an order of the d orbitals can distort a crystal far more than it really does."], "caution": "The crystal's structure or ground state is in some doubt; see the notes after the results.", "values": {"band_gap_eV": 2.27, "gap_type": "indirect", "least_direct_gap_eV": 2.42, "sizes_of_the_largest_moments_within_atomic_spheres_μB": {"V": 0.75}}, "structure": {"cell": {"a": 10.052, "b": 5.797, "c": 9.961, "beta": 108.31}, "sites": [["Ba", "4c", 0.1315, 0, 0.3942], ["Ba", "4c", 0.2164, 0.4836, 0.1519], ["Zr", "2a", 0, 0.9873, 0], ["V", "2b", 0, 0.5155, 0.5], ["V", "4c", 0.0951, 0.4828, 0.7712], ["O", "4c", 0.0395, 0.7166, 0.867], ["O", "4c", 0.0437, 0.2343, 0.8737], ["O", "4c", 0.1081, 0.4869, 0.38], ["O", "4c", 0.1211, 0.7264, 0.6284], ["O", "4c", 0.1219, 0.2792, 0.6363], ["O", "4c", 0.2116, 0.9767, 0.1187]], "relaxed_in": "r²SCAN+U (U = 1 eV on V)", "starting_structure": "a calculated one from the Open Quantum Materials Database"}, "ground_state": {"method": "r²SCAN+U", "program": "dft", "energy_above_hull_meV_per_atom": 44, "band_gap_eV": 0.88, "magnetic_order": "antiferromagnetic"}, "notes_on_the_results": {"notes": ["The remaining notes are on the crystal's structure and ground state.", "The crystal's relaxation began in space group R-3m with 20 atoms in the primitive cell, and didn't keep that symmetry.", "The lowest calculated mixture of competing phases rests on the fitted energy of V, with which that metal's compounds are usually off by 0.1 eV for each of its atoms, and seldom by over 0.3. Alloys and other metal-rich compounds of V are left out in r²SCAN+U, and one of them might lower the mixture.", "Against the structure on which the magnetic orders were first compared, the lowest one's relaxation strains the crystal by up to 1.2% and shifts atoms by up to 0.11 Å."]}, "run_times": {"this_property": ["HSE06 single point with band energies (40 atoms, 16 k-points, bands at 5 k-points, spin-polarised): 2.5 min on 32 vCPUs (AMD EPYC)."]}}